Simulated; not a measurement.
{"formula": "Fr3YbF6", "space_group": "R-3m", "property": "electric field gradients and quadrupole couplings", "method": {"name": "r²SCAN", "program": "dft", "known_error": "In our tests on 74 crystals, none a known magnet or with a U, 83 quadrupole couplings lay typically 10% from the measured ones, but small ones can be far off, and in four salts with nearly degenerate d orbitals Fe's Mössbauer splittings were mostly 1.6 to 3 times too large."}, "notes": ["The gradients are for atoms at rest. Vzz is the tensor's principal value of largest size. A site's number counts its element's sites in the structure's order.", "Spin–orbit coupling is left out, which can move the gradients at and beside Yb. In our tests it moved some heavy elements' by next to nothing, and Bi's in Bi₂Se₃ by over half.", "We haven't compared a gradient at Fr1 and Fr2 with measurement, so the known error doesn't cover it.", "The gradients are those of the magnetic state, whose order, uneven filling of the orbitals or slight distortion can give a site a gradient or an asymmetry that the structure's symmetry forbids. Where it makes a site's atoms differ, the largest is given.", "The remaining notes are on the crystal's structure and ground state.", "Nearly all the compounds of Fr from which the hull is built are copies of like elements' compounds, so a missing competing phase is likelier than usual.", "r²SCAN binds trivalent Yb too weakly, by about 0.6 eV for each Yb atom beyond its usual error, and divalent YbCl₂ by 0.4, in our tests against measurement. It also puts Yb's filled 4f levels too high, which narrows the gap of a compound of divalent Yb or closes it.", "Beside the open 4f shell of trivalent Ce, Eu or Yb, the gap in r²SCAN usually opens at the 4f levels, and was 4 to 8 times too narrow in our tests on five oxides.", "With spin–orbit coupling a gap in r²SCAN is usually too narrow, so it needn't be nearer the real one than the gap without.", "r²SCAN can choose the wrong magnetic order, or give one to a crystal that really has none."], "caution": "The crystal's structure or ground state is in some doubt; see the notes after the results.", "values": {"sites": {"Fr1": {"Vzz_1e21_V_per_m2": -33.6, "asymmetry": 0.0}, "Fr2": {"Vzz_1e21_V_per_m2": 10.7, "asymmetry": 0.0}, "Yb": {"Vzz_1e21_V_per_m2": null}, "F": {"Vzz_1e21_V_per_m2": 1.0, "asymmetry": 0.18, "Vzz_axis": "towards a neighbouring Yb"}}}, "structure": {"cell": {"a": 6.72, "c": 19.886}, "sites": [["Fr", "3a", 0, 0, 0], ["Fr", "6c", 0, 0, 0.2233], ["Yb", "3b", 0, 0, 0.5], ["F", "18h", 0.1539, 0.8461, 0.5593]], "relaxed_in": "r²SCAN", "starting_structure": "a guess, made by putting other elements into another crystal's structure, with its cell estimated from like compounds, by learned potentials and a fit to DFT's volumes"}, "ground_state": {"method": "r²SCAN", "program": "dft", "energy_above_hull_meV_per_atom": 0, "magnetic_order": "ferromagnetic", "kind_of_order_is_decided_in_this_method": false}, "notes_on_the_results": {"notes": ["In 10²¹ V/m², Vzz comes out as +3.66 (asymmetry 0.00) at Yb. That isn't given as a value, since the f shell may be partly filled, and this calculation can't be relied on for which of its orbitals are filled.", "By Löwdin's projections, F's p orbital along the axis of Vzz holds 1.90 electrons, and the two across it 1.91 each on average. These counts move charge from anions to cations, so they compare only between sites with like neighbours, and to about 0.03 electron. In our tests an imbalance of under 0.2 electron followed the gradient poorly.", "The remaining notes are on the crystal's structure and ground state.", "The crystal's relaxation moved far from the starting structure.", "The crystal's relaxation began in space group Fm-3m with 10 atoms in the primitive cell, and didn't keep that symmetry.", "The magnetic order is undecided, since the lowest states are too close to rank with confidence."]}, "run_times": {"this_property": ["r²SCAN single point with electric field gradients (10 atoms, 200 k-points, spin-polarised): 1.9 min on 4 vCPUs (Intel Xeon).", "r²SCAN single point (10 atoms, 200 k-points, spin-polarised): 2.2 min on 4 vCPUs (Intel Xeon).", "Together these used 17 vCPU-minutes."]}}